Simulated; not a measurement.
{"formula": "Cs2NaCu2Cl6", "space_group": "C2/m", "property": "magnetic ground state among collinear orders", "method": {"name": "r²SCAN+rVV10", "program": "dft", "known_error": "On oxides and halides that come out as metals without a U in our tests, it told rightly whether a magnet has a net moment or is an antiferromagnet in 25 of 44, and gave moments to 32 of 38 that have no magnetic order. Its competing phases and elements may have used any of our builds. Put on one zero, their energies agreed within 0.13 meV per atom in nine of ten, but about one magnetic run in fifty ended in another state."}, "notes": ["The moments are spins alone, and a site's is that within a sphere whose radius is about 0.4 of its atom's shortest bond.", "A label such as Cl2 counts that element's sites, in the structure's order.", "r²SCAN binds monovalent Cu in halides too weakly against divalent Cu and the metal, by 0.3 to 0.5 eV for each Cu atom in our tests against measurement. So it makes the real CuCl, CuBr and CuI unstable, and halides with less Cu too stable.", "Without a U, r²SCAN+rVV10 can turn an insulating oxide or halide with moments into a metal.", "r²SCAN+rVV10 can give a metal moments that are too large, or that the real one lacks, and can choose the wrong order."], "caution": "Some of these results are doubtful; see the notes after them.", "values": {"magnetic_order": "ferromagnetic", "kind_of_order_is_decided_in_this_method": false, "net_moment_μB_per_formula_unit": 1.0, "magnetisation_T": 0.038, "site_moments_μB": {"Cu": 0.33, "Cl2": 0.05}, "spin_polarisation_at_fermi_level_percent": -100, "whole_band_gap_of_the_insulating_spin_eV": 4.06, "list_of_orders": [{"order": "parallel spins", "energy_meV_per_magnetic_atom": 0}, {"order": "spins opposed in none of the Cu–Cu pairs at 2.77 Å, all at 5.51 Å and all at 5.82 Å", "energy_meV_per_magnetic_atom": 0.1}, {"order": "spins opposed in none of the Cu–Cu pairs at 2.77 Å, none at 5.51 Å and all at 5.82 Å", "energy_meV_per_magnetic_atom": 0.4}, {"order": "spins opposed in none of the Cu–Cu pairs at 2.77 Å, all at 5.51 Å and none at 5.82 Å", "energy_meV_per_magnetic_atom": 0.6}, {"order": "spins opposed in all of the Cu–Cu pairs at 2.77 Å, none at 5.51 Å and none at 5.82 Å", "energy_meV_per_magnetic_atom": 1.0}]}, "structure": {"cell": {"a": 12.985, "b": 7.206, "c": 7.585, "beta": 119.76}, "sites": [["Cs", "4i", 0.2305, 0, 0.7121], ["Na", "2a", 0, 0, 0], ["Cu", "4i", 0.4311, 0, 0.29], ["Cl", "4i", 0.2445, 0, 0.2079], ["Cl", "8j", 0.0276, 0.2526, 0.2855]], "relaxed_in": "r²SCAN+rVV10", "starting_structure": "a calculated one from the Alexandria database"}, "ground_state": {"method": "r²SCAN+rVV10", "program": "dft", "energy_above_hull_meV_per_atom": 38}, "notes_on_the_results": {"notes": ["By their coarse meshes of k-points, the list's energies can be several meV off.", "The polarisation is averaged over about 0.1 eV, and is negative since it favours the minority spin.", "The crystal's relaxation moved far from the starting structure.", "The magnetic order is undecided, since the lowest states are too close to rank with confidence. One of them has opposed spins and no net moment, and the values are for another.", "This is the lowest state found from 19 collinear starts. The list's distances and energies, per Cu, are from rougher runs with fewer k-points, on the structure relaxed from parallel spins. With the full k-points, and relaxed only where that promised a gain, the best other state lies 0.1 meV per Cu higher. The list leaves out further states, from +1.1 up.", "The ground state's Fermi level lies about 0.2 eV above a gap of about 0.4 eV, with 1 electron between them for every 11 atoms, and about 0.2 eV below a gap of about 3.2 eV, with 1 hole between them for every 11 atoms. It is a half-metal, with its gap in the majority spin."]}}